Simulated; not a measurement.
{"formula": "LaHfF7", "space_group": "P2_1", "property": "orbital make-up of the electronic states", "method": {"name": "r²SCAN, with Löwdin's projections of the states", "program": "our DFT code", "known_error": "In our tests on 61 crystals, our DFT code and VASP agreed within 0.05 eV on a centre and 1 point on a share nine times in ten, but another choice of orbitals often changes a share by 10 to 60% of itself, and typically moves a centre by 0.1 eV, or by 0.3 for an early metal's d and 0.7 for a metal's p."}, "notes": ["Our DFT code projects the states on free atoms' orbitals, made orthogonal by Löwdin's method, and our own script averages over energy, so counts and shares are approximate.", "A shell's centre is the mean energy of the middle 80% of its filled states, over all its element's atoms, and its marks are the means around their 10% and 90% points. Its count includes its share of the bonds, so a formally empty shell has one too.", "What a shell has below the lowest energy that is counted, as in the 2s bands of N, O and F, is left out, so its count can be short.", "Energies are from the valence-band top, and states are counted down to −12 eV. A shell may have gaps between its marks, so its centre is a mean and needn't be a level. Weight in a distant band can pull a mark far out, and the centre too.", "The shares of the highest filled and the lowest empty state are means over any states that are degenerate with them. Those within 0.3 eV can differ, since a flatter band nearby can outweigh that state.", "The rest of the states lies in shells that aren't named, such as most elements' outer s, or in no orbital, as between the atoms. Most metals' empty p shells aren't projected on, so their neighbours' counts and shares take in part of that weight.", "The d shell of La is wide enough to take in part of the neighbours' states, so its weight in the filled states can be too high.", "The f shell of La is empty in the free atom, so its count is mixed in from other states, and its weight in the filled states depends much on the projection.", "r²SCAN puts the empty f levels of La too low, so their share of the lowest empty states can be too high.", "These states are calculated without spin–orbit coupling, which would split Hf 5d.", "The remaining notes are on the crystal's structure and ground state.", "The gap of a halide in r²SCAN is typically 25 to 35% too narrow, by our tests."], "values": {"filled_shells": {"La 5d": {"electrons_per_atom": 0.8, "centre_eV": -2.02, "lower_mark_eV": -3.2, "upper_mark_eV": -0.7}, "La 4f": {"electrons_per_atom": 0.2, "centre_eV": -1.26, "lower_mark_eV": -2.7, "upper_mark_eV": -0.3}, "Hf 5d": {"electrons_per_atom": 1.4, "centre_eV": -2.52, "lower_mark_eV": -3.2, "upper_mark_eV": -1.8}, "F 2p": {"electrons_per_atom": 5.5, "centre_eV": -1.39, "lower_mark_eV": -2.9, "upper_mark_eV": -0.4}}, "shares_within_0.3_eV_of_the_valence_band_top_percent": {"F 2p": 98, "La 5d": 1, "La 4f": 1, "the rest": 1}, "shares_within_0.3_eV_of_the_conduction_band_bottom_percent": {"La 4f": 95, "Hf 5d": 2, "La 5d": 2, "F 2p": 1}, "shares_of_the_highest_filled_state_percent": {"F 2p": 99, "the rest": 1}, "shares_of_the_lowest_empty_state_percent": {"La 4f": 84, "Hf 5d": 9, "La 5d": 4, "the rest": 3}}, "structure": {"cell": {"a": 6.344, "b": 5.887, "c": 8.525, "beta": 102.42}, "sites": [["La", "2a", 0.159, 0, 0.1879], ["Hf", "2a", 0.3097, 0.0101, 0.7233], ["F", "2a", 0.0704, 0.7851, 0.7126], ["F", "2a", 0.063, 0.6757, 0.0294], ["F", "2a", 0.1035, 0.2719, 0.7071], ["F", "2a", 0.2638, 0.0006, 0.4841], ["F", "2a", 0.3539, 0.0195, 0.9629], ["F", "2a", 0.4584, 0.7428, 0.2702], ["F", "2a", 0.459, 0.2719, 0.257]], "relaxed_in": "r²SCAN", "starting_structure": "a calculated one from the Materials Project"}, "ground_state": {"method": "r²SCAN", "program": "our DFT code", "energy_above_hull_meV_per_atom": 27, "magnetic_order": "none"}, "run_times": {"this_property": ["Our DFT code, r²SCAN single point with density of states (18 atoms, 60 k-points, 630-point k-mesh for the density of states): 80 s on 16 vCPUs (AMD EPYC)."]}}